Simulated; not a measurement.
{"formula": "K2Na2ThSe4", "space_group": "C2/m", "property": "band gap", "method": {"name": "HSE06, without phonons or spin–orbit coupling, but for the values that name the coupling", "program": "dft", "known_error": "In our tests on 150 semiconductors to which it gave 1 to 4 eV, HSE06 missed the measured gap by 0.3 eV on average, and was up to about 1 eV too narrow in ionic ones."}, "notes": ["The change that spin–orbit coupling makes to the gap is from HSE06 made self-consistent with it.", "Coordinates of k are in the reciprocal axes of the conventional cell."], "structure": {"cell": {"a": 15.258, "b": 4.451, "c": 11.037, "beta": 127.64}, "sites": [["K", "4i", 0.175, 0, 0.7909], ["Na", "4i", 0.3494, 0, 0.6205], ["Th", "2a", 0, 0, 0], ["Se", "4i", 0.2173, 0, 0.2929], ["Se", "4i", 0.4302, 0, 0.103]], "relaxed_in": "r²SCAN+rVV10", "starting_structure": "a calculated one from the Alexandria database"}, "values": {"band_gap_eV": 3.0, "gap_type": "indirect", "valence_top_at": "Γ", "conduction_bottom_at": "zone-boundary point k = (1, 0, −0.5)", "least_direct_gap_eV": 3.05, "least_direct_gap_at": "zone-boundary point k = (1, 0, 0)", "band_gap_with_spin_orbit_eV": 2.95, "least_direct_gap_with_spin_orbit_eV": 3.0}, "ground_state": {"method": "r²SCAN+rVV10", "program": "dft", "energy_above_hull_meV_per_atom": 56, "band_gap_eV": 2.62, "band_gap_with_spin_orbit_eV": 2.57, "magnetic_order": "none"}, "run_times": {"this_property": ["HSE06 single point with band energies, 2 runs (9 atoms): 17 s (24 k-points, bands at 1 k-point) and 50 s (30 k-points, bands at 5 k-points) on 16 vCPUs (Intel Xeon).", "HSE06+SOC single point with band energies (9 atoms, 24 k-points, bands at 1 k-point): 1.9 min on 16 vCPUs (Intel Xeon).", "Together these used 48 vCPU-minutes."]}}